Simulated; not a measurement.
{"formula": "CuZnSe2", "space_group": "R3m", "property": "orbital make-up of the electronic states", "method": {"name": "r²SCAN, with Löwdin's projections of the states", "program": "our DFT code", "known_error": "In our tests on 61 crystals, our DFT code and VASP agreed within 0.05 eV on a centre and 1 point on a share nine times in ten, but another choice of orbitals often changes a share by 10 to 60% of itself, and typically moves a centre by 0.1 eV, or by 0.3 for an early metal's d and 0.7 for a metal's p."}, "notes": ["Our DFT code projects the states on free atoms' orbitals, made orthogonal by Löwdin's method, and our own script averages over energy, so counts and shares are approximate.", "A shell's centre is the mean energy of the middle 80% of its filled states, over all its element's atoms, and its marks are the means around their 10% and 90% points. Its count includes its share of the bonds, so a formally empty shell has one too.", "In our tests against measurement (in arXiv:1505.05245 and arXiv:2007.11150), r²SCAN put the d states of Zn and Cd 1.6 to 3.2 eV too high.", "Energies are from the Fermi level, and states are counted down to −12 eV, or −17 for Zn 3d and Se 4p. A shell may have gaps between its marks, so its centre is a mean and needn't be a level. Weight in a distant band can pull a mark far out, and the centre too.", "Densities of states are of both spins, and are converged to about 5%, except beside narrow peaks and in dips. Those at the Fermi level are averaged over about 0.1 eV, so beside a steep edge they take in its tail.", "The rest of the states lies in shells that aren't named, such as most elements' outer s, or in no orbital, as between the atoms. Most metals' empty p shells aren't projected on, so their neighbours' counts and shares take in part of that weight.", "These states are calculated without spin–orbit coupling, which would split Se 4p."], "values": {"filled_shells": {"Cu 3d": {"electrons_per_atom": 9.6, "centre_eV": -2.32, "lower_mark_eV": -3.6, "upper_mark_eV": -0.9}, "Zn 3d": {"electrons_per_atom": 10.0, "centre_eV": -6.57, "lower_mark_eV": -6.8, "upper_mark_eV": -6.0}, "Se 4p": {"electrons_per_atom": 4.9, "centre_eV": -2.8, "lower_mark_eV": -5.2, "upper_mark_eV": -0.5}}, "states_at_the_fermi_level_per_eV_per_atom": 0.46, "mean_states_per_eV_per_atom_in_ranges_from_the_fermi_level": {"−1.5 to 0 eV": 0.83, "−0.3 to 0 eV": 0.62, "0 to 0.3 eV": 0.39, "0 to 1.5 eV": 0.17}, "shares_at_the_fermi_level_percent": {"Se 4p": 63, "Cu 3d": 31, "Zn 3d": 1, "the rest": 5}, "states_at_the_fermi_level_per_eV_per_atom_of_its_element": {"Cu 3d": 0.57, "Zn 3d": 0.024, "Se 4p": 0.58}}, "structure": {"cell": {"a": 3.913, "c": 19.367}, "sites": [["Cu", "3a", 0, 0, 0], ["Zn", "3a", 0, 0, 0.4973], ["Se", "3a", 0, 0, 0.3713], ["Se", "3a", 0, 0, 0.8757]], "relaxed_in": "r²SCAN", "starting_structure": "a calculated one from the Alexandria database"}, "ground_state": {"method": "r²SCAN", "program": "our DFT code", "energy_above_hull_meV_per_atom": 40, "magnetic_order": "none"}, "notes_on_the_results": {"notes": ["Within 1.5 eV of the Fermi level the density of states, per eV and atom and averaged over about 0.1 eV, is highest (0.98) at the lower end of that range. Within 1.5 eV of the Fermi level it is lowest (0.000) at the upper end of that range."]}, "run_times": {"this_property": ["Our DFT code, r²SCAN single point with density of states (4 atoms, 11×11×11 k-mesh, 20×20×20 k-mesh for the density of states): 22 s on 16 vCPUs (AMD EPYC)."]}}